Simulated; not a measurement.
{"formula": "HfNbAu6", "space_group": "C2/m", "property": "optical response and colour of a metal", "method": {"name": "r²SCAN", "program": "dft", "known_error": "In our tests on 21 metals, its reflectance near 633 nm missed the measured one by 4 percentage points in the median, but by 19 to 28 in copper, TiN and AuAl₂, and in an earlier test by 38 in VN."}, "notes": ["The spectrum is that of independent particles, without local fields or spin–orbit coupling. The free electrons' damping isn't calculated, but taken as 0.1 eV. The transitions between bands are smeared by 0.1 eV, and their lifetimes, which would smooth peaks and dips, are left out.", "A reflectance is a flat surface's at normal incidence, and the colour is that of its mirror reflection in daylight. They and ε are means over polarisations. The film is free-standing and has that mean ε, and the sunlight is AM1.5G. The sphere is far smaller than the wavelength, and a value for a range is a mean over photon energy. The dip is the lowest clear local minimum from 390 to 750 nm, and its place is only rough.", "r²SCAN puts the filled d bands of Au too high, so any transitions from them begin too low, in a true metal by some tenths of an eV.", "The lowest plasmon is taken as the first energy at which ε₁ rises through zero with an ε₂ under 2, or under 5 if that zero is sharp. The strongest peak of energy loss can lie far higher. Over 8 eV ε₁ often grazes zero, so the plasmon can be many eV wide, and another zero could have counted. Its energy hasn't been tested against measurement."], "values": {"unscreened_plasma_energy_of_free_electrons_eV": 4.11, "least_unscreened_plasma_energy_over_polarisations_eV": 3.94, "polarisation_of_plasmon_and_onset": "none, as they are those of the mean ε", "lowest_plasmon_eV": 11.76, "interband_onset_eV": null, "reflectance_percent": {"450 nm": 43, "550 nm": 47, "633 nm": 51, "650 nm": 52}, "permittivity_at_633_nm": {"ε1": 0.04, "ε2": 17}, "dip_in_reflectance": {"wavelength_nm": 410, "reflectance_percent": 40}, "interband_ε2": {"0.5 eV": 70, "0.75 eV": 42, "1 eV": 31, "1.25 eV": 24, "1.5 eV": 21, "2 eV": 16, "3 eV": 12, "5 eV": 9.9}, "colour_CIELAB": {"L*": 75, "a*": 0, "b*": 5, "C*": 5}, "sunlight_absorbed_by_an_opaque_piece_percent": 44, "daylight_through_a_10_nm_film_percent": 28, "width_of_hyperbolic_range_eV": 0.0, "absorption_of_a_small_sphere_in_water_um2_per_um3": {"400 to 700 nm": 15, "700 to 1350 nm": 5.9}, "mean_interband_ε2_from_800_to_2500_nm": 34}, "structure": {"cell": {"a": 8.666, "b": 4.351, "c": 8.671, "beta": 119.92}, "sites": [["Hf", "2a", 0, 0, 0], ["Nb", "2d", 0, 0.5, 0.5], ["Au", "4i", 0.1269, 0, 0.3771], ["Au", "4i", 0.2474, 0, 0.7488], ["Au", "4i", 0.3772, 0, 0.1271]], "relaxed_in": "r²SCAN", "starting_structure": "a calculated one from the Alexandria database"}, "ground_state": {"method": "r²SCAN", "program": "dft", "energy_above_hull_meV_per_atom": 95, "magnetic_order": "none"}, "notes_on_the_results": {"notes": ["The free electrons' plasma energy is 4.11 eV (4.3 along b, 4.1 at 54° from a and 3.9 at 24° from c). The mean ε₁ first rises through zero at 1.95 eV, but with an ε₂ of 17 that is too damped to count as a plasmon. The lowest zero that is sharp, or has little loss, is the plasmon at 11.76 eV.", "Up to 8 eV, the mean ε₂ of the transitions between bands has a local peak of 16 at 4.1 eV. It is already over 1 at 0.3 eV, the lowest energy that is looked at, so no onset is given. A clear window, in which it stays under 1 just above the plasmon, is looked for only where the plasmon lies under 5 eV.", "At 633 nm, by axis, ε is −1.4 + 15i at 48° from a, −1.0 + 18i along b and 2.5 + 18i at 18° from c. Depending on the polarisation, the reflectance runs from 50 to 53%, a contrast of 3 points.", "The absorption of a small sphere of it in water has no strong, clear peak between 0.5 and 5 eV, but rises to 55 μm² per μm³ by 5 eV. The sphere's plasmon needs ε₁ near −3.5 and a small ε₂.", "From 1.13 eV to 2.25 eV, ε₁ is negative for one polarisation and positive for another, and that is the widest of several such stretches. But to count as hyperbolic it has to be larger in size than ε₂ in both, and no such range is 0.05 eV wide. Within that stretch it comes nearest at 1.76 eV, where ε is −3.8 + 19i nearly perpendicular to the bc plane and 2.8 + 20i at 8° from c."]}, "run_times": {"this_property": ["r²SCAN single point with independent-particle optics (8 atoms, 450 k-points, 131 bands, k·p interpolation between the k-points): 5.1 min on 4 vCPUs (Intel Xeon)."]}}